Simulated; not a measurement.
{"formula": "NiPt2", "space_group": "Pnma", "property": "relaxed structure and formation energy", "method": {"name": "r²SCAN", "program": "our DFT code", "known_error": "On magnetic metals in our tests, it missed measured formation enthalpies by 0.08 eV per atom and volumes by 2% on average. Its competing phases and elements may have used any of our builds. Put on one zero, their energies agreed within 0.13 meV per atom in nine of ten, but about one magnetic run in fifty ended in another state."}, "notes": ["A learned potential took the relaxation's first steps, and DFT finished it. No distortion of lower symmetry was looked for, except any that an order of spins or orbitals brings, so the crystal may be unstable against one.", "The values with spin–orbit coupling rest on a further run, with no atom moved and the spins started along c. All the others leave it out. In our tests on six compounds, our DFT code and VASP differed by 0.01 eV per atom on average in the coupling's effect on the formation energy.", "The hull is built from a list of measured and predicted phases of these elements, in the same method. Most of those were relaxed by a learned potential and then loosely by DFT, which in a few left the potential's cell as it was.", "In our tests the cohesive energies of 22 transition metals missed by 0.4 eV per atom on average, and a compound carries its elements' errors in proportion.", "The states at the Fermi level are averaged over about 0.1 eV.", "A label such as Pt1 counts that element's sites, in the structure's order.", "The formation energy is relative to ferromagnetic fcc Ni and fcc Pt.", "r²SCAN can give a metal moments that are too large, or that the real one lacks, and can choose the wrong order."], "values": {"formation_energy_eV_per_atom": -0.101, "energy_above_hull_meV_per_atom": 23, "cohesive_energy_eV_per_atom": 5.44, "band_gap_eV": 0.0, "states_at_fermi_level_per_eV_per_atom": 0.89, "unenhanced_sommerfeld_coefficient_mJ_per_K2_per_mol_of_atoms": 2.1, "density_g_per_cm3": 17.74, "volume_Å3_per_atom": 14.0, "magnetic_order": "ferromagnetic", "kind_of_order_is_decided_in_this_method": true, "net_moment_μB_per_formula_unit": 1.63, "formation_energy_with_spin_orbit_eV_per_atom": -0.09, "band_gap_with_spin_orbit_eV": 0.0, "states_at_fermi_level_with_spin_orbit_per_eV_per_atom": 0.96, "dimensions_of_bonding": 3, "is_polar": false, "nearest_neighbours_Å": {"Ni–Pt": 2.61}, "neighbours": {"Ni": "10 Pt at 2.61 to 2.78 Å and 2 Ni at 2.77 Å [cuboctahedron]", "Pt1": "5 Ni (1 at 2.61, 2 at 2.62 and 2 at 2.78 Å) and 7 Pt at 2.69 to 2.77 Å [cuboctahedron]", "Pt2": "5 Ni at 2.67 to 2.72 Å and 7 Pt at 2.69 to 2.77 Å [cuboctahedron]"}, "lowest_mixture_of_other_formulas": [{"formula": "Ni3Pt5", "space_group": "P4/mmm", "share_of_atoms": 0.727, "formation_energy_eV_per_atom": -0.125, "structure_is_from": "Alexandria"}, {"formula": "Ni2Pt7", "space_group": "P-31m", "share_of_atoms": 0.273, "formation_energy_eV_per_atom": -0.093, "structure_is_from": "Alexandria"}], "energy_above_that_mixture_meV_per_atom": 15}, "structure": {"cell": {"a": 5.41, "b": 3.86, "c": 8.048}, "sites": [["Ni", "4c", 0.1316, 0.25, 0.0867], ["Pt", "4c", 0.1084, 0.25, 0.7624], ["Pt", "4c", 0.1338, 0.25, 0.4187]], "relaxed_in": "r²SCAN", "before_relaxation": {"source": "a calculated one from the Alexandria database", "space_group": "Pnma", "cell": {"a": 5.462, "b": 3.862, "c": 8.123}, "sites": [["Ni", "4c", 0.1298, 0.25, 0.085], ["Pt", "4c", 0.1112, 0.25, 0.7594], ["Pt", "4c", 0.1351, 0.25, 0.4202]]}}, "notes_on_the_results": {"notes": ["The crystal lies 23 meV per atom above another structure of this formula, one from Alexandria in space group I4/mmm. That structure has a formation energy of −0.125 eV per atom and 13.9 Å³ per atom, and is listed with 3 atoms in its primitive cell. On its own mesh of k-points, that structure's gap is zero in r²SCAN."]}, "run_times": {"relaxation_and_ground_state": ["The learned potential PET-OMat, first guess at the structure, which DFT may not use (12 atoms): 11 s on 4 vCPUs (Intel Xeon).", "Our DFT code, r²SCAN single point, 8 runs (12 atoms): from 13 s (210 k-points, light settings) to 75 s (210 k-points, spin-polarised, light settings) on 4 vCPUs, summing to 4.3 min.", "Our DFT code, r²SCAN single point, 11 runs (spin-polarised): from 9 s (12 atoms, 256 k-points, light settings) to 64 s (48 atoms, 64 k-points, light settings) on 16 vCPUs, summing to 5.0 min.", "Our DFT code, r²SCAN single point (24 atoms, 120 k-points, spin-polarised, light settings): 4 s on one H100 GPU.", "Our DFT code, r²SCAN relaxation, 2 runs (spin-polarised): 28 s (12 atoms, 210 k-points, 9 steps) and 30 s (24 atoms, 120 k-points, 5 steps) on 16 vCPUs (AMD EPYC).", "Our DFT code, r²SCAN relaxation (24 atoms, 270 k-points, spin-polarised, 4 steps): 6 s on one H100 GPU.", "Our DFT code, r²SCAN single point, with its SCF unconverged (12 atoms, 210 k-points, spin-polarised, light settings): 4.5 min on 4 vCPUs (Intel Xeon 6975P-C).", "Our DFT code, r²SCAN single point (12 atoms, 210 k-points, spin-polarised, light settings): 17 s on one H100 GPU.", "Our DFT code, r²SCAN single point with band energies (12 atoms, 528 k-points, bands at 240 k-points, spin-polarised): 2.1 min on 4 vCPUs (Intel Xeon 6975P-C).", "Our DFT code, r²SCAN single point with density of states (12 atoms, 108 k-points, 864-point k-mesh for the density of states, spin-polarised): 72 s on 4 vCPUs (Intel Xeon Platinum 8375C).", "Our DFT code, r²SCAN+SOC single point with density of states (12 atoms, 108 k-points, 864-point k-mesh for the density of states): 8.9 min on 16 vCPUs (AMD EPYC).", "Together these used 4.8 vCPU-hours and 27 s of an H100."]}}